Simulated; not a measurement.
{"formula": "Ir6Sn5B2", "space_group": "P-62m", "property": "surface energy and work function", "of": {"face": "(1 0 -1 0)", "termination": "Sn, with Sn at 0.40 Å and 2 Ir at 0.86 Å beneath it as cut"}, "method": {"name": "r²SCAN on a slab", "program": "dft", "known_error": "In our r²SCAN tests, work functions were 0.2 eV too low on average and up to 0.7 (37 faces of 16 crystals), and five elements' mean surface energies within 21% of measurement; compounds' are untested."}, "notes": ["The surface stress is rough: in our test on one face of a metal, it went from 0.8 to 1.9 N/m with the mesh and the thickness.", "The slab is bare and stoichiometric. A learned potential (PET-OMat) chose its cut and starting positions, from which r²SCAN relaxed it. A reconstruction may have been missed, and no other thickness was tried.", "The values leave out spin–orbit coupling."], "values": {"surface_energy_J_per_m2": 1.26, "work_function_eV": 4.65, "tensile_surface_stress_averaged_over_directions_N_per_m": 0.3, "outer_atoms_move_out_from_slab_middle_A": {"Sn": 0.26}}, "structure": {"cell": {"a": 6.645, "c": 5.611}, "sites": [["Ir", "6i", 0.2536, 0, 0.2456], ["Sn", "2c", "1/3", "2/3", 0], ["Sn", "3g", 0.597, 0, 0.5], ["B", "1a", 0, 0, 0], ["B", "1b", 0, 0, 0.5]], "relaxed_in": "r²SCAN", "starting_structure": "a measured one from the Crystallography Open Database", "slab": {"atoms": 26, "thickness_A": 11.5, "surface_cell": {"a": 5.61, "b": 6.64, "gamma": 90.0}}}, "ground_state": {"method": "r²SCAN", "program": "dft", "energy_above_hull_meV_per_atom": 0, "magnetic_order": "none"}, "notes_on_the_results": {"notes": ["The cut breaks 21.5 Ir–Sn (2.69 to 2.87 Å) bonds per nm², besides 10.7 Sn–Sn (3.46 Å) contacts, for the two new faces together."]}, "run_times": {"this_property": ["The learned potential PET-OMat, first guess at the structure, which DFT may not use (13 atoms): 13 s on 4 vCPUs (AMD EPYC).", "The learned potential PET-OMat, screening and relaxations of candidate slabs, 3 runs (at most 112 atoms): from 94 s (1 face) to 4.5 min (12 faces) on 16 vCPUs (AMD EPYC), summing to 8.0 min.", "r²SCAN relaxation in a fixed cell, 5 runs (cell with vacuum): from 57 s (26 atoms, 42 k-points, 5 steps) to 4.6 min (78 atoms, 15 k-points, 6 steps) on 16 vCPUs (AMD EPYC), summing to 13 min.", "r²SCAN single point, 10 runs: from 30 s (13 atoms, 1,000 k-points) to 5.6 min (78 atoms, 35 k-points, cell with vacuum) on 16 vCPUs (AMD EPYC), summing to 22 min.", "Together these used 12 vCPU-hours.", "These runs were for 5 cuts of its faces together."]}}